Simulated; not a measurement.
{"series": "Capture at the levels of S_N–v_N in wurtzite AlN", "what_changes": "the charge", "about": "These values are gathered from the members' own records, and the series may have further members that aren't given here. A pair of members is compared in the methods that have both. The methods disagree on it if two put it in opposite orders, each by more than any stated margin, and it's otherwise too close to tell if one is within that margin. Signs are counted likewise. A percentage is null where the mean size is within the margin. Agreement between methods doesn't show that they're right.", "quantities": [{"quantity": "the level above the valence band, in eV", "methods_and_checks": ["DFT, in supercells of 120 to 224 sites, with the screened hybrid HSE06, r²SCAN with 1/ε∞ of exact exchange (DD-r²SCAN), the middle-range hybrid HISS and plain r²SCAN. Each has its own band edges and its own curves, along the line between the two charges' minima. A small v is a vacancy. HSE06's levels passed their lab check, missing 55 measured ones, mostly in Si, Ge and GaN, by 0.13 eV on average (10% of the gap), while HISS's and r²SCAN's failed it. HSE06's differences within a host missed by 0.14 eV, nearly their own mean size, its only three in oxides were about 0.4 eV too shallow, and no gate oxide or silicon nitride was checked."], "members": [{"member": "(+3/+2)", "note": "Its own record has further notes. It's outside the gap in r²SCAN.", "DD-r²SCAN": 1.03, "HISS": 0.97, "r²SCAN": -0.06}, {"member": "(+2/+1)", "note": "Its own record has further notes.", "HSE06": 3.38, "DD-r²SCAN": 3.87, "HISS": 3.94, "r²SCAN": 2.76}, {"member": "(0/-1)", "note": "Its own record has further notes.", "HSE06": 4.9, "DD-r²SCAN": 5.39, "HISS": 5.5, "r²SCAN": 4.25}, {"member": "(-1/-2)", "HSE06": 5.33, "DD-r²SCAN": 5.99, "HISS": 5.95, "r²SCAN": 4.84}]}, {"quantity": "the mean of the two charges' relaxation energies, in eV", "methods_and_checks": ["DFT, in supercells of 120 to 224 sites, with the screened hybrid HSE06, r²SCAN with 1/ε∞ of exact exchange (DD-r²SCAN), the middle-range hybrid HISS and plain r²SCAN. Each has its own band edges and its own curves, along the line between the two charges' minima. A small v is a vacancy. These missed their lab check: 20 in HSE06, mostly in GaN, were too large by 0.17 eV on average (53% of their mean), as an offset and not a factor, though changes within a host were good to 28%."], "members": [{"member": "(+3/+2)", "note": "Its own record has further notes.", "HSE06": 1.13, "DD-r²SCAN": 1.19, "HISS": 1.24, "r²SCAN": 1.06}, {"member": "(+2/+1)", "note": "Its own record has further notes.", "HSE06": 0.9, "DD-r²SCAN": 0.94, "HISS": 0.98, "r²SCAN": 0.88}, {"member": "(0/-1)", "note": "Its own record has further notes.", "HSE06": 0.85, "DD-r²SCAN": 0.92, "HISS": 0.94, "r²SCAN": 0.85}, {"member": "(-1/-2)", "HSE06": 0.72, "DD-r²SCAN": 0.76, "HISS": 0.79, "r²SCAN": 0.71}], "agreement": {"margin": 0.03, "all methods": {"on_each_member's_sign": {"agree": 4, "disagree": 0}, "on_each_pair's_order": {"agree": 5, "disagree": 0}}, "DD-r²SCAN against HSE06": {"on_each_member's_sign": {"agree": 4, "disagree": 0}, "on_each_pair's_order": {"agree": 5, "disagree": 0}, "mean_difference": 0.0525, "mean_absolute_difference_as_percent_of_the_mean_size": 5.8, "mean_absolute_difference_in_changes_between_members_as_percent_of_their_mean_size": 8.6}, "HISS against HSE06": {"on_each_member's_sign": {"agree": 4, "disagree": 0}, "on_each_pair's_order": {"agree": 6, "disagree": 0}, "mean_difference": 0.0875, "mean_absolute_difference_as_percent_of_the_mean_size": 9.7, "mean_absolute_difference_in_changes_between_members_as_percent_of_their_mean_size": 10.2}, "r²SCAN against HSE06": {"on_each_member's_sign": {"agree": 4, "disagree": 0}, "on_each_pair's_order": {"agree": 5, "disagree": 0}, "mean_difference": -0.025, "mean_absolute_difference_as_percent_of_the_mean_size": 2.8, "mean_absolute_difference_in_changes_between_members_as_percent_of_their_mean_size": 17.2}}}, {"quantity": "the classical barrier to capturing an electron, in eV, where the level is in the gap and the curves give one under 2.5", "methods_and_checks": ["DFT, in supercells of 120 to 224 sites, with the screened hybrid HSE06, r²SCAN with 1/ε∞ of exact exchange (DD-r²SCAN), the middle-range hybrid HISS and plain r²SCAN. Each has its own band edges and its own curves, along the line between the two charges' minima. A small v is a vacancy. These missed their lab check: half of 16 in HSE06 were 0.12 to 2.3 eV where the measured activation energy is under 0.09, so a high one doesn't show that the real capture is slow."], "members": [{"member": "(+3/+2)", "note": "Its own record has further notes. HSE06's is over 2.5."}, {"member": "(+2/+1)", "note": "Its own record has further notes. HSE06's, DD-r²SCAN's, HISS's and r²SCAN's rest on an extended curve."}, {"member": "(0/-1)", "note": "Its own record has further notes.", "HSE06": 0.01, "DD-r²SCAN": 0.04, "HISS": 0.02, "r²SCAN": 0.01}, {"member": "(-1/-2)", "HSE06": 0.07, "DD-r²SCAN": 0.0, "HISS": 0.0}]}, {"quantity": "the classical barrier to capturing a hole, in eV, where the level is in the gap and the curves give one under 2.5", "methods_and_checks": ["DFT, in supercells of 120 to 224 sites, with the screened hybrid HSE06, r²SCAN with 1/ε∞ of exact exchange (DD-r²SCAN), the middle-range hybrid HISS and plain r²SCAN. Each has its own band edges and its own curves, along the line between the two charges' minima. A small v is a vacancy. These missed their lab check: half of 16 in HSE06 were 0.12 to 2.3 eV where the measured activation energy is under 0.09, so a high one doesn't show that the real capture is slow."], "members": [{"member": "(+3/+2)", "note": "Its own record has further notes.", "DD-r²SCAN": 0.0, "HISS": 0.01}, {"member": "(+2/+1)", "note": "Its own record has further notes."}, {"member": "(0/-1)", "note": "Its own record has further notes. HSE06's is over 2.5."}, {"member": "(-1/-2)", "note": "HSE06's is over 2.5."}]}]}